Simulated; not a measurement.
{"step": "SiI2OH* → SiIOH* + I*", "face": "CsCl-type RuSi(110)", "about": "Part of a network of reactions for the thermal atomic layer deposition of RuSi on itself. The slab was cut from the crystal at rev-vdW-DF2's lattice (a = 2.931 Å), and is 6.3 Å thick, with its lowest 50% of atoms held and Ru and Si outermost. In rev-vdW-DF2 it had the lowest surface energy of 8 endings of 5 low-index faces that aren't polar, each in its smallest cell, at chemical potentials midway between those of the film's equilibria with its two neighbouring solids. In rev-vdW-DF2's tests of this slab with Cl, CO and an adatom, a finer k-mesh than the energies' moved an energy of adsorption by up to 0.03 eV (1.5%), a wider cell (where the site was the same) by 0.02 eV (1.1%), and more held layers by 0.04 eV (2.2%), where the percentages are of those energies' mean size. The film is taken to be this form of the crystal, though it may grow in another, or be amorphous.", "method": "Plane-wave PAW DFT in our DFT code. rev-vdW-DF2 made the structures and vibrations, from starts that learned potentials proposed, and r²SCAN+rVV10, optB88-vdW and RPBE are single points on those structures. optB88-vdW is close kin to rev-vdW-DF2, so their agreement shows little, and RPBE has no dispersion, so it binds large fragments too weakly. A star marks what is adsorbed. Each fragment is alone in its cell on a clean face, where a film that grows is crowded and rough. Energies are electronic, with no zero-point energy unless they say so. The slab is Ru32Si32, with its lowest 32 atoms held, in a cell of 0.97 nm² by 25 Å, with a dipole correction. Its k-mesh is 2×2 shifted for structures and 3×3 for energies, which are extrapolated from a Gaussian smearing of 0.2 eV. Each energy had a search for lower electronic states. rev-vdW-DF2's also tested for a magnet, and the other methods have spin only where it found one. Wavenumbers are with the slab held still, so by the reduced mass the stretch of a bond to one of its atoms is too low, by up to about half where that atom is much the lighter. Reactants and products are each at their lowest found, and apart, from runs that aren't among those timed here. Atoms count as bonded within 1.22 times the sum of their covalent radii plus 0.1 Å, and hollows of different stacking aren't told apart.", "search": "The learned potential PET-MAD began 18 scans and 40 guesses with the bonds half made, and refined the lowest, which it also tried at 24 other places. Another learned potential climbed from 32 copies of the lowest tops. DFT tried 3 of the lowest paths, and a lower one may exist. Moves between sites and conformers are taken to be faster than the step. One calculator jumped between all these structures, which is the likely cause of any warning on its trajectory's energy.", "known_errors": ["Against 15 barriers of small molecules on Ru, Rh, Ir and NiAl, derived from measurements (three are those of functionals that match molecular beams, one of them RPBE), the mean absolute error was 0.41 eV (46% of the mean size) in rev-vdW-DF2, 0.50 (55%) in r²SCAN+rVV10, 0.35 (39%) in optB88-vdW and 0.16 (18%) in RPBE. On average rev-vdW-DF2 put the 7 from the gas 0.56 eV (77%) too low, the 5 splittings on the surface 0.29 eV (31%) too low and the 3 recombinations 0.28 eV (22%) too high. In rev-vdW-DF2, 29 differences between them of over 0.2 eV (0.87 on average) were 58% off, and 86% had the right sign. So rev-vdW-DF2 missed our pass mark (0.2 eV and 25%, with differences under 50% off and 85% right in sign). RPBE met it. Trends between faces are barely tested. No measured case had a halogen, a precursor or a large ligand, or was on Mo or a silicide.", "A random 162 steps were searched again on PET-MAD alone, about three times as hard and from another seed. In rev-vdW-DF2 its top was over 0.1 eV lower (about 14% of a typical barrier) in 24, and that much higher in 11. Only 10 of the lower ones were converged saddles that lead to the products, and those were at most 0.5 eV lower.", "As a test of the program alone, VASP made r²SCAN+rVV10 single points on the same structures for 1099 steps of smaller fragments without spin. Its barriers differed from our DFT code's by a mean 0.004 eV (0.6% of their mean size), and by at most 0.03."], "outcome": "The top is a saddle that was converged on DFT's forces, with a negative curvature along its mode. DFT relaxations from its two sides gave the structures before and after it. Those could stop at 0.05 eV/Å, so either may be a shelf and no true minimum.", "top_above_the_reactants_eV": {"rev-vdW-DF2": 0.16, "r²SCAN+rVV10": 0.18, "optB88-vdW": 0.18, "RPBE": 0.2, "range": "0.04 eV, 22% of their mean size (0.02 eV without RPBE)"}, "reaction_energy_eV": {"rev-vdW-DF2": 0.05, "r²SCAN+rVV10": 0.06, "optB88-vdW": 0.07, "RPBE": -0.1, "range": "0.17 eV, of values near zero (0.02 eV without RPBE)", "signs": "differ, but only by RPBE's"}, "rates": {"about": "By transition-state theory, at kT/h over the highest in free energy of the top and the two sides, with no tunnelling, diffusion or count of equivalent paths. Where two fragments meet, a constant is per site, and is to be multiplied by both coverages. The adsorbate's atoms vibrate harmonically on a rigid slab, with imaginary modes and those under 50 cm⁻¹ raised to that, which understates the entropy of what is loosely bound.", "°C": [200, 300, 400], "forward": {"rev-vdW-DF2_zero_point_change_to_the_top_eV": 0.0, "rev-vdW-DF2_prefactor_over_the_top_at_300_°C_per_s": "2.5e+12", "log10_rate_constant_per_s": {"rev-vdW-DF2": [10.7, 11.0, 11.2], "r²SCAN+rVV10": [10.5, 10.9, 11.1], "optB88-vdW": [10.5, 10.8, 11.0], "RPBE": [10.2, 10.6, 10.9], "range": [0.5, 0.4, 0.3], "range_without_RPBE": [0.2, 0.2, 0.2]}}, "backward": {"rev-vdW-DF2_zero_point_change_to_the_top_eV": -0.01, "rev-vdW-DF2_prefactor_over_the_top_at_300_°C_per_s": "2.4e+12", "log10_rate_constant_per_s": {"rev-vdW-DF2": [11.3, 11.5, 11.6], "r²SCAN+rVV10": [11.2, 11.4, 11.6], "optB88-vdW": [11.2, 11.4, 11.6], "RPBE": [9.2, 9.8, 10.2], "range": [2.1, 1.7, 1.4], "range_without_RPBE": [0.1, 0.1, 0.0]}}}, "in_rev-vdW-DF2": {"apart": {"SiI2OH*": "Si to 1 Ru; I to 1 Ru (×2)", "I*": "I to 2 Ru", "SiIOH*": "Si to 2 Ru and 2 Si"}, "along_the_path": {"before": {"eV_against_the_top_on_the_structures_mesh": -0.15, "parting_Si3–I4_Å": 2.79, "bonded": "Si to 1 Ru; I to 1 Ru (×2)"}, "top": {"eV_against_the_top_on_the_structures_mesh": 0.0, "parting_Si3–I4_Å": 3.34, "bonded": "Si to 1 Ru; I to 2 Ru and 1 Si; I to 1 Ru"}, "after": {"eV_against_the_top_on_the_structures_mesh": -0.01, "parting_Si3–I4_Å": 3.79, "bonded": "Si to 1 Ru; I to 2 Ru and 1 Si; I to 1 Ru"}}, "at_the_top": {"bonds_to_the_slab_Å": {"Si3–Ru(s)": [2.26], "I4–Ru(s)": [2.79, 3.18], "I4–Si(s)": [3.07], "I5–Ru(s)": [2.86]}, "own_bonds_Å": {"O1–H2": 0.97, "O1–Si3": 1.64, "Si3–I5": 2.56}, "bader_charge_e": 0.1, "bader_charges_e": {"O1": -1.38, "H2": 0.58, "Si3": 1.51, "I4": -0.28, "I5": -0.34}, "work_function_eV": {"clean": 5.14, "with_it": 4.67}, "d_band_centre_of_the_bonded_atoms_when_clean_eV": -1.33, "largest_move_of_a_slab_atom_Å": 0.16, "wavenumbers_cm-1": "27i 42 46 54 70 82 105 144 154 216 327 348 783 882 3665", "structure_Å": "O1 0.00 0.00 3.64; H2 0.53 0.81 3.60; Si3 -0.48 -0.60 2.19; I4 -3.52 0.75 2.44; I5 -1.56 -2.83 2.81; Ru(s) 0.04 -0.47 -0.01; Si(s) -2.46 -0.50 -0.16; Ru(s) -4.98 -0.47 -0.10; Ru(s) -3.35 1.89 -0.09; Ru(s) -1.64 -2.89 -0.05"}}, "run_times": ["a search for a fragment's poses with the learned potential PET-MAD (69 atoms): 406 s on 16 vCPUs (AMD EPYC).", "a search for a step's saddles with the learned potential PET-MAD (69 atoms): 361 s on 16 vCPUs (AMD EPYC).", "rev-vdW-DF2 search for a saddle and its ends in our DFT code, with the learned potential PET-MAD choosing the steps (69 atoms): 516 s on 16 vCPUs (Intel Xeon).", "rev-vdW-DF2 relaxation of a slab in our DFT code (64 atoms): 22 s on 16 vCPUs (AMD EPYC).", "rev-vdW-DF2 single point on a slab in our DFT code, with a search for lower electronic states, 3 runs (64 to 69 atoms): 13 to 443 s each on 16 vCPUs (AMD EPYC, Intel Xeon).", "r²SCAN+rVV10 single point on a slab in our DFT code, with a search for lower electronic states, 2 runs (64 to 69 atoms): 79 to 101 s each on 16 vCPUs (AMD EPYC).", "optB88-vdW single point on a slab in our DFT code, with a search for lower electronic states, 2 runs (64 to 69 atoms): 22 to 29 s each on 16 vCPUs (AMD EPYC).", "RPBE single point on a slab in our DFT code, with a search for lower electronic states, 2 runs (64 to 69 atoms): 19 to 62 s each on 16 vCPUs (AMD EPYC, Intel Xeon).", "searches for saddles and their ends with a learned potential, and not DFT (69 atoms): 30 s on one shared H100.", "rev-vdW-DF2 force constants of an adsorbate by finite differences in our DFT code (69 atoms): 266 s on 16 vCPUs (AMD EPYC)."]}